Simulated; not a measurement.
{"formula": "LaPd2In", "space_group": "P6_3/mmc", "property": "surface energy and work function", "of": {"face": "(1 0 -1 0)", "terminations": ["LaPd2, with LaPd2 at 1.34 Å beneath it as cut", "2 In, with LaPd2 at 1.34 Å beneath it as cut"]}, "method": {"name": "r²SCAN on a slab", "program": "dft", "known_error": "In our r²SCAN tests, work functions were 0.2 eV too low on average and up to 0.7 (37 faces of 16 crystals), and five elements' mean surface energies within 21% of measurement; compounds' are untested."}, "notes": ["The surface stress is rough: in our test on one face of a metal, it went from 0.8 to 1.9 N/m with the mesh and the thickness.", "The cut breaks 13.7 La–In (3.57 Å), 13.7 Pd–In (2.78 Å), 9.1 La–Pd (3.15 Å) and 4.6 Pd–Pd (3.05 Å) bonds per nm², for the two new faces together.", "The slab's two sides differ, so its energy and stress are their means, and any pair of numbers is in the order of the terminations.", "The slab is bare and stoichiometric. A learned potential (PET-OMat) chose its cut and starting positions, from which r²SCAN relaxed it, with its middle held. A reconstruction may have been missed, and no other thickness was tried."], "structure": {"cell": {"a": 4.661, "c": 9.4}, "sites": [["La", "2c", "1/3", "2/3", 0.25], ["Pd", "4f", "1/3", "2/3", 0.5762], ["In", "2a", 0, 0, 0]], "relaxed_in": "r²SCAN", "starting_structure": "a measured one from the Crystallography Open Database", "slab": {"atoms": 24, "thickness_A": 12.1, "surface_cell": {"a": 4.66, "b": 9.4, "gamma": 90.0}}}, "values": {"mean_surface_energy_J_per_m2": 1.2, "work_function_eV": [3.1, 3.99], "mean_tensile_surface_stress_averaged_over_directions_N_per_m": 1.2, "outer_atoms_move_out_from_slab_middle_A": [{"La": -0.15, "Pd": -0.2}, {"In": -0.11}]}, "ground_state": {"method": "r²SCAN", "program": "dft", "energy_above_hull_meV_per_atom": 0, "magnetic_order": "none"}, "notes_on_the_results": {"notes": ["Another cut of this face gives 1.17 J/m²."]}, "run_times": {"this_property": ["The learned potential PET-OMat, first guess at the structure, which DFT may not use (8 atoms): 9 s on 4 vCPUs (AMD EPYC).", "The learned potential PET-OMat, screening and relaxations of candidate slabs, 4 runs (at most 112 atoms): from 29 s (1 face) to 2.9 min (13 faces) on 16 vCPUs, summing to 5.0 min.", "r²SCAN relaxation in a fixed cell, 6 runs (cell with vacuum): from 14 s (16 atoms, 64 k-points, 4 steps) to 81 s (48 atoms, 16 k-points, 5 steps) on 16 vCPUs (AMD EPYC), summing to 5.7 min.", "r²SCAN single point, 8 runs: from 18 s (16 atoms, 144 k-points, cell with vacuum) to 1.7 min (48 atoms, 36 k-points, cell with vacuum) on 16 vCPUs (AMD EPYC), summing to 7.3 min.", "r²SCAN single point, 3 runs (8 atoms): from 17 s (1,008 k-points) to 2.1 min (1,320 k-points) on 4 vCPUs (AMD EPYC), summing to 3.6 min.", "Together these used 5.0 vCPU-hours.", "These runs were for 6 cuts of its faces together."]}}